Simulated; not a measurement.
{"formula": "Ge7Si9", "space_group": "Pm", "property": "point defect", "of": {"defect": "B on Ge's site", "site": ["Ge", "1b", 0.3837, 0.5, 0.9964]}, "method": {"name": "HSE06 supercell at one k-point, with the atoms held where r²SCAN left them after a search in PBEsol, and corrected for its size", "program": "VASP 6.6.1, with our DFT code for the band gap and the permittivities, and pydefect 0.10.1 for the correction"}, "notes": ["Only the nearest neighbours are listed, so longer bonds may be left out.", "A shallow level's depth isn't the hybrid's own, since the model takes its mass and permittivity from the study in r²SCAN."], "caution": "Some of these results are doubtful; see the notes after them.", "values": {"host_band_gap_eV": 0.99, "stable_charges": [0, -1], "transition_levels": [{"charges": "0/-1", "above_valence_band_eV": 0.02, "below_conduction_band_eV": 0.97, "kind": "shallow acceptor"}]}, "structure": {"cell": {"a": 11.069, "b": 3.915, "c": 15.656, "beta": 90}, "sites": [["Ge", "1a", 0, 0, 0], ["Ge", "1a", 0.0033, 0, 0.4967], ["Ge", "1a", 0.0076, 0, 0.2487], ["Ge", "1a", 0.1261, 0, 0.6267], ["Ge", "1a", 0.1308, 0, 0.8733], ["Ge", "1a", 0.4998, 0, 0.4986], ["Ge", "1a", 0.6266, 0, 0.6267], ["Ge", "1a", 0.6306, 0, 0.3724], ["Ge", "1b", 0.253, 0.5, 0.1226], ["Ge", "1b", 0.2568, 0.5, 0.6262], ["Ge", "1b", 0.3813, 0.5, 0.2502], ["Ge", "1b", 0.3837, 0.5, 0.9964], ["Ge", "1b", 0.7574, 0.5, 0.625], ["Ge", "1b", 0.8768, 0.5, 0.2483], ["Si", "1a", 0.1286, 0, 0.1228], ["Si", "1a", 0.1329, 0, 0.3737], ["Si", "1a", 0.5038, 0, 0.7532], ["Si", "1a", 0.5066, 0, 0.2467], ["Si", "1a", 0.5094, 0, 0.9981], ["Si", "1a", 0.6292, 0, 0.123], ["Si", "1a", 0.6314, 0, 0.8745], ["Si", "1a", 1.0005, 0, 0.7511], ["Si", "1b", 0.2536, 0.5, 0.3751], ["Si", "1b", 0.2565, 0.5, 0.8725], ["Si", "1b", 0.3753, 0.5, 0.4983], ["Si", "1b", 0.3824, 0.5, 0.7516], ["Si", "1b", 0.751, 0.5, 0.1225], ["Si", "1b", 0.7534, 0.5, 0.874], ["Si", "1b", 0.7551, 0.5, 0.3749], ["Si", "1b", 0.8739, 0.5, 0.9989], ["Si", "1b", 0.8781, 0.5, 0.4972], ["Si", "1b", 0.8799, 0.5, 0.7521]], "relaxed_in": "r²SCAN", "starting_structure": "a calculated one from the Open Quantum Materials Database"}, "ground_state": {"method": "r²SCAN", "program": "our DFT code", "energy_above_hull_meV_per_atom": 9, "magnetic_order": "none"}, "notes_on_the_results": {"notes": ["Charges from +1 to −1 were calculated, in a supercell of 96 atoms whose images lie 11.1 Å apart. There, at one mean-value k-point, away from Γ, VASP relaxed nine defect structures with PBEsol, and then, with r²SCAN, the best at each charge that the defect held. A relaxation stops, often at its first step in the second functional, once it is predicted to gain under 4 meV more in the first or 8 meV in the second, and that gain is counted. One that runs out of steps may have up to 50 meV left. The size correction (after Kumagai and Oba) uses a static permittivity of 13.1. Of three sites it is on the one that is lowest at a charge of −1, by 0.04 and 0.15 eV in PBEsol. Its other charges were started only there, and on another site its levels may differ. Of the 14 sites that Ge has, only three were calculated.", "VASP then ran HSE06 on two of the defect's structures and on the perfect cell, with the atoms held. Those are the states that were stable in r²SCAN or might become so, and the hybrid hasn't tested any other charge. The valence-band top is the perfect cell's highest level, moved by r²SCAN's step from its k-point to the true top, and the gap of 1.0 eV is HSE06's by our DFT code.", "As the Fermi level rises through the gap, the defect's charge goes from 0 to −1. (0/−1) is shallow: no deeper state of its hole was found, and a hydrogen-like model with a calculated band mass of 0.25 free-electron masses binds it by roughly 0.02 eV. No positive state was found to be stable in the gap.", "Counting from the valence-band top, the study from r²SCAN's energies, in the same gap, has (0/−1) shallow, about 0.02 eV from the valence-band top by a hydrogen-like model.", "At a charge of −1, it has 3 Si at 2.08 Å and 1 Ge at 2.16 Å, where Ge had 3 Si at 2.40 Å and 1 Ge at 2.45 Å.", "In HSE06 some of the charge is in a band at a charge of 0, so that state is left out.", "These further numbers aren't settled. A state at a charge of 0 isn't counted, since some of the charge is in a band. If it is counted, then by HSE06's own states, at 0 and −1, (0/−1) lies 0.07 eV above the valence-band top. The energy of so spread a hole depends on the cell. At its one k-point, the perfect crystal's highest filled level lies 0.15 eV below the valence-band top, and the hole gains up to 0.06 eV by exchange with itself.", "The remaining notes are on the crystal's structure and ground state.", "At its size, the gap in r²SCAN is typically 20 to 40% too narrow, by our tests, and can be under half the real one."], "on_the_method": {"known_error": "Only two deep acceptors' levels were checked, which were 0.06 and 0.13 eV deeper than measured."}}, "run_times": {"this_property": ["Our DFT code, r²SCAN single point (32 atoms, 12 k-points): 28 s on 4 vCPUs (Intel Xeon).", "Our DFT code, HSE06 single point with band energies (32 atoms, 18 k-points, bands at 5 k-points): 6.2 min on 32 vCPUs (Intel Xeon).", "Our DFT code, r²SCAN single point with band energies (32 atoms, 36 k-points, bands at 4 k-points): 14 s on 16 vCPUs (Intel Xeon).", "Our DFT code, r²SCAN DFPT Γ-point phonons, permittivity and Born charges with their ground state (32 atoms, 36 k-points, 144-point k-mesh for the field's response in a reduced basis): 2.4 h on 16 vCPUs (Intel Xeon).", "Our DFT code, r²SCAN DFPT permittivity and Born charges with their ground state (32 atoms, 162 k-points, 384-point k-mesh for the density and further k-points of its own for the field's response): 10 min on 32 vCPUs (Intel Xeon).", "pydefect, finite-size charge corrections, 9 runs: 2 to 3 s each on 4 vCPUs (AMD EPYC), summing to 19 s.", "Its runs, timed or not, include those on the perfect crystal, and the semilocal search for the defect's structures."]}}